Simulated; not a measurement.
{"formula": "Cd4TeSe3", "space_group": "Pmm2", "property": "point defect", "of": {"defect": "Te on Cd's site", "site": ["Cd", "1a", 0, 0, 0]}, "method": {"name": "DD-RSH-CAM supercell at one k-point, with the atoms held where r²SCAN+rVV10 left them after a search in PBEsol, and corrected for its size", "program": "VASP 6.6.1, with our DFT code for the band gap and the permittivities, and pydefect 0.10.1 for the correction", "known_error": "This sort of defect wasn't checked systematically, but donors' levels deeper than 0.1 eV were 0.4 eV from measured ones on average, and anion vacancies' 0.2 eV."}, "notes": ["Charges from +4 to −2 were calculated, in a supercell of 48 atoms whose images lie 10.7 Å apart. There, at one mean-value k-point, away from Γ, VASP relaxed 31 defect structures with PBEsol, and then, with r²SCAN+rVV10, the best at each charge that the defect held. A relaxation stops, often at its first step in the second functional, once it is predicted to gain under 4 meV more in the first or 8 meV in the second, and that gain is counted. One that runs out of steps may have up to 50 meV left. The size correction (after Kumagai and Oba) uses a static permittivity of 10.1 to 10.2 by axis. Of three sites it is on the one that is lowest at a charge of +4, by 0.17 and 0.25 eV in PBEsol. Its other charges were started only there, and on another site its levels may differ.", "Only the nearest neighbours are listed, so longer bonds may be left out.", "The remaining notes are on the crystal's structure and ground state.", "Without spin–orbit coupling, a narrow gap in r²SCAN+rVV10 of a compound of Sb, Te, Hg or Tl can be too wide as well as too narrow.", "With spin–orbit coupling a gap in r²SCAN+rVV10 is usually too narrow, so it needn't be nearer the real one than the gap without."], "structure": {"cell": {"a": 4.391, "b": 8.786, "c": 6.187}, "sites": [["Cd", "1a", 0, 0, 0], ["Cd", "1b", 0, 0.5, 0.038], ["Cd", "2h", 0.5, 0.2616, 0.5377], ["Te", "1c", 0.5, 0, 0.2792], ["Se", "1d", 0.5, 0.5, 0.278], ["Se", "2g", 0, 0.2585, 0.7789]], "relaxed_in": "r²SCAN+rVV10", "starting_structure": "a calculated one from the Materials Project"}, "values": {"host_band_gap_eV": 1.7, "stable_charges": [2, 1, 0], "transition_levels": [{"charges": "+2/+1", "above_valence_band_eV": 0.49, "below_conduction_band_eV": 1.21}, {"charges": "+1/0", "above_valence_band_eV": 0.83, "below_conduction_band_eV": 0.87}]}, "ground_state": {"method": "r²SCAN+rVV10", "program": "our DFT code", "energy_above_hull_meV_per_atom": 8, "magnetic_order": "none"}, "notes_on_the_results": {"notes": ["VASP then ran DD-RSH-CAM on five of the defect's structures and on the perfect cell, with the atoms held. Those are the states that were stable in r²SCAN or might become so, and the hybrid hasn't tested any other charge. The valence-band top is the perfect cell's highest level, moved by r²SCAN's step from its k-point to the true top, and the gap of 1.7 eV is DD-RSH-CAM's by our DFT code. These values leave out spin–orbit coupling, which narrows the ground state's gap by 0.12 eV. DD-RSH-CAM's share of exact exchange falls from 100% at short range to 15% at long range, which is the inverse of the crystal's electronic permittivity, and is half way between at 0.4 Å.", "As the Fermi level rises through the gap, the defect's charge goes from +2 to +1, then 0. (+2/+1) lies 0.49 eV above the valence-band top and 1.21 eV below the conduction-band bottom. (+1/0) lies 0.83 eV above the valence-band top and 0.87 eV below the conduction-band bottom. No negative state was found to be stable in the gap (though the crossing (0/−1) lies only 0.16 eV inside the conduction band).", "Counting from the valence-band top, the study from r²SCAN+rVV10's energies, in HSE06's gap of 1.3 eV, has (+2/+1) at 0.24 eV; (+1/0) at 0.59 eV. That puts (+2/+1) 1.04 eV and (+1/0) 0.69 eV below HSE06's conduction-band bottom.", "At a charge of +2, it has 2 Se at 2.80 Å and 2 Te at 2.87 Å, where Cd had 2 Se at 2.65 Å and 2 Te at 2.79 Å. At a charge of +1, with one unpaired electron and 90% of the atoms' spin on two Te, it has 2 Se at 2.77 Å and 2 Te at 2.87 to 3.27 Å, where Cd had 2 Se at 2.65 Å and 2 Te at 2.79 Å, and lies 0.6 Å off the site. At a charge of 0, it has 2 Te at 2.86 Å and 1 Se at 2.85 Å, where Cd had 2 Se at 2.65 Å and 2 Te at 2.79 Å (of which 1 Se is now 3.63 Å away), and lies 1.1 Å off the site."]}, "run_times": {"this_property": ["Our DFT code, r²SCAN DFPT permittivity and Born charges with their ground state (8 atoms, 96 k-points, 350-point k-mesh for the density and further k-points of its own for the field's response): 79 s on 16 vCPUs (AMD EPYC).", "Our DFT code, RPA@r²SCAN dielectric matrix at one q-point with its ground state (8 atoms, 2 k-points, 996 empty bands, 150 eV screening cutoff): 17 s on 16 vCPUs (Intel Xeon).", "Our DFT code, DD-RSH-CAM single point (8 atoms, 90 k-points): 2.1 min on 16 vCPUs (AMD EPYC).", "Our DFT code, DD-RSH-CAM's screened stand-in single point with band energies (8 atoms, 90 k-points, bands at 1 k-point): 2.3 min on 16 vCPUs (AMD EPYC).", "Our DFT code, r²SCAN single point, 2 runs (8 atoms): 9 s (54 k-points) and 18 s (144 k-points) on 4 vCPUs (Intel Xeon 6975P-C).", "Our DFT code, r²SCAN single point with band energies, 3 runs (8 atoms): from 12 s (96 k-points, bands at 4 k-points) to 24 s (108 k-points, bands at 4 k-points) on 4 vCPUs, summing to 55 s.", "Our DFT code, HSE06 single point (8 atoms, 90 k-points): 1.7 min on 16 vCPUs (AMD EPYC).", "Our DFT code, r²SCAN DFPT Γ-point phonons, permittivity and Born charges with their ground state (8 atoms, 96 k-points, 350-point k-mesh for the density and further k-points of its own for the field's response): 2.7 min on 16 vCPUs (Intel Xeon).", "pydefect, finite-size charge corrections, 33 runs: 2 to 4 s each on 4 vCPUs, summing to 77 s.", "Its runs, timed or not, include those on the perfect crystal, and the semilocal search for the defect's structures."]}}